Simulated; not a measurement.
{"formula": "Ba2AgPtO6", "space_group": "I4/m", "property": "relaxed structure and formation energy", "method": {"name": "r²SCAN", "program": "our DFT code", "known_error": "On oxides and halides in our tests, it missed measured formation enthalpies by 0.07 eV per atom and volumes by 1% on average. Its competing phases and elements may have used any of our builds. Put on one zero, their energies agreed within 0.13 meV per atom in nine of ten, but about one magnetic run in fifty ended in another state."}, "notes": ["The values with spin–orbit coupling rest on a further run, with no atom moved and the spins started along c. All the others leave it out. In our tests on six compounds, our DFT code and VASP differed by 0.01 eV per atom on average in the coupling's effect on the formation energy.", "The hull is built from a list of measured and predicted phases of these elements, in the same method. Most of those were relaxed by a learned potential and then loosely by DFT, which in a few left the potential's cell as it was.", "In our tests the cohesive energies of 22 transition metals missed by 0.4 eV per atom on average, and a compound carries its elements' errors in proportion.", "The states at the Fermi level are averaged over about 0.1 eV.", "A label such as O1 counts that element's sites, in the structure's order.", "The formation energy is relative to fcc Ag, bcc Ba, fcc Pt and O₂ molecules.", "Our list of phases has no other structure of this formula, so none was compared.", "Without a U, r²SCAN can turn an insulating oxide or halide with moments into a metal.", "The magnetic orders were compared without spin–orbit coupling, which is strong on Pt, and can change which is lowest.", "r²SCAN can give a metal moments that are too large, or that the real one lacks, and can choose the wrong order."], "structure": {"cell": {"a": 5.716, "c": 8.877}, "sites": [["Ag", "2a", 0, 0, 0], ["Ba", "4d", 0, 0.5, 0.25], ["Pt", "2b", 0, 0, 0.5], ["O", "4e", 0, 0, 0.2804], ["O", "8h", 0.2094, 0.3166, 0]], "relaxed_in": "r²SCAN", "before_relaxation": {"source": "a calculated one from the Alexandria database", "space_group": "P2_1/c", "cell": {"a": 6.088, "b": 5.973, "c": 10.324, "beta": 125.76}, "sites": [["Ag", "2a", 0, 0, 0], ["Ba", "4e", 0.2522, 0.0219, 0.75], ["Pt", "2d", 0.5, 0, 0.5], ["O", "4e", 0.2022, 0.0067, 0.2667], ["O", "4e", 0.2835, 0.7085, 0.0345], ["O", "4e", 0.3305, 0.2418, 0.0331]]}}, "values": {"formation_energy_eV_per_atom": -1.473, "energy_above_hull_meV_per_atom": 85, "cohesive_energy_eV_per_atom": 4.44, "band_gap_eV": 0.0, "states_at_fermi_level_per_eV_per_atom": 0.47, "unenhanced_sommerfeld_coefficient_mJ_per_K2_per_mol_of_atoms": 1.1, "density_g_per_cm3": 7.71, "volume_Å3_per_atom": 14.5, "magnetic_order": "ferromagnetic", "kind_of_order_is_decided_in_this_method": true, "net_moment_μB_per_formula_unit": 2.94, "formation_energy_with_spin_orbit_eV_per_atom": -1.49, "band_gap_with_spin_orbit_eV": 0.0, "states_at_fermi_level_with_spin_orbit_per_eV_per_atom": 0.48, "dimensions_of_bonding": 3, "is_polar": false, "nearest_neighbours_Å": {"Pt–O": 1.95, "Ag–O": 2.17, "Ba–O": 2.73}, "neighbours": {"Ag": "6 O (4 at 2.17 and 2 at 2.49 Å) [AgO₆ octahedron, uneven bonds]", "Ba": "12 O (4 at 2.73, 4 at 2.87 and 4 at 3.31 Å) [distorted BaO₁₂ cuboctahedron]", "Pt": "6 O (2 at 1.95 and 4 at 1.96 Å) [PtO₆ octahedron]", "O1": "1 Pt at 1.95 Å, 1 Ag at 2.49 Å (Pt–O–Ag 180°) and 4 Ba at 2.87 Å", "O2": "1 Pt at 1.96 Å, 1 Ag at 2.17 Å (Pt–O–Ag 156°) and 4 Ba (2 at 2.73 and 2 at 3.31 Å)"}, "shortest_distances_of_other_pairs_Å": {"Ag–Ba": 3.62, "Ba–Pt": 3.62}, "lowest_mixture_of_other_formulas": [{"formula": "BaPtO3", "space_group": "P6_3cm", "share_of_atoms": 0.5, "formation_energy_eV_per_atom": -1.738, "structure_is_by_analogy": true}, {"formula": "BaAg2O4", "space_group": "I4_1/a", "share_of_atoms": 0.35, "formation_energy_eV_per_atom": -1.074, "structure_is_by_analogy": true}, {"formula": "BaO2", "space_group": "I4/mmm", "share_of_atoms": 0.15, "formation_energy_eV_per_atom": -2.087, "structure_is_from": "the Materials Project"}], "energy_above_that_mixture_meV_per_atom": 85}, "notes_on_the_results": {"notes": ["DFT reaches this structure both by itself and after a learned potential has taken the relaxation's first steps. No distortion of lower symmetry was looked for, except any that an order of spins or orbitals brings, so the crystal may be unstable against one.", "The crystal's relaxation began in space group P2_1/c with 20 atoms in the primitive cell, and ended within 0.03 Å of the higher symmetry of space group I4/m.", "Through its 6 O, Ag shares faces with 8 Ba, and corners with 6 Pt. Through its 12 O, Ba shares faces with 4 Ag, 6 Ba and 4 Pt, and corners with 12 Ba. Through its 6 O, Pt shares faces with 8 Ba, and corners with 6 Ag."]}, "run_times": {"relaxation_and_ground_state": ["The learned potential PET-MAD, first guess at the structure, which DFT may not use (20 atoms): 14 s on 4 vCPUs (AMD EPYC).", "Our DFT code, r²SCAN single point, 3 runs (20 atoms): from 21 s (36 k-points, spin-polarised) to 25 s (96 k-points, light settings) on 4 vCPUs, summing to 68 s.", "Our DFT code, r²SCAN single point, 27 runs (spin-polarised): from 12 s (20 atoms, 100 k-points, light settings) to 54 s (40 atoms, 48 k-points, light settings) on 16 vCPUs, summing to 13 min.", "Our DFT code, r²SCAN relaxation, 9 runs: from 21 s (20 atoms, 60 k-points, spin-polarised, 5 steps) to 5.5 min (40 atoms, 80 k-points, spin-polarised, 20 steps) on 16 vCPUs (AMD EPYC), summing to 21 min.", "Our DFT code, r²SCAN single point with band energies, 3 runs (10 atoms, 648 k-points, spin-polarised): from 29 s (bands at 66 k-points) to 46 s (bands at 826 k-points) on 16 vCPUs (AMD EPYC), summing to 1.9 min.", "Our DFT code, r²SCAN single point with density of states (10 atoms, 5×5×5 k-mesh, 10×10×10 k-mesh for the density of states, spin-polarised): 16 s on 16 vCPUs (AMD EPYC).", "Our DFT code, r²SCAN+SOC single point with density of states (10 atoms, 5×5×5 k-mesh, 10×10×10 k-mesh for the density of states): 83 s on 16 vCPUs (AMD EPYC).", "Together these used 10 vCPU-hours."]}}